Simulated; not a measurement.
{"formula": "Ag3(PF6)F2", "space_group": "C222", "property": "Seebeck coefficient against doping and temperature", "of": {"carriers": "holes"}, "method": {"name": "Boltzmann equation at a constant relaxation time, on HSE06's bands with spin–orbit coupling, as our own script fitted them to its levels and r²SCAN's", "program": "The DFT code and BoltzTraP2 26.3.1", "known_error": "In our only tests with gaps over 1 eV in r²SCAN, on three oxides and TiCoSb, whose gaps reach 2.2 eV, it fell short of all 14 measured coefficients, typically by a third. Our checks add no k-points between the lines that a note describes, so a value can occasionally be off by several times what they show, above all where many bands cross near an edge, as in a supercell."}, "notes": ["Each mass is that of one parabolic band with as many holes and the same conductivity or Seebeck coefficient.", "The values without an axis are for grains of all orientations side by side.", "While one sign of carrier conducts, the coefficient depends on how the relaxation time changes with energy, and not on its length. The second set of values has scattering in proportion to the density of states, which in doped crystals missed measurements by more, nearly always falling short, and sometimes had the wrong sign.", "Doping only moves the Fermi level in the static crystal's bands, which is crude at 10²¹ per cm³. Phonon drag and polarons are left out, and whether the crystal can be so doped or so heated isn't calculated.", "The remaining notes are on the crystal's structure and ground state.", "r²SCAN+rVV10 puts Cu's and Ag's filled d levels too high, so such a compound's gap is typically 1 to 2 eV too narrow, and can close."], "caution": "Some of these results are doubtful; see the notes after them.", "structure": {"cell": {"a": 5.476, "b": 7.433, "c": 8.818}, "sites": [["Ag", "2a", 0, 0, 0], ["Ag", "4k", 0.25, 0.25, 0.7929], ["P", "2d", 0, 0, 0.5], ["F", "4g", 0, 0.2865, 0], ["F", "4h", 0, 0.2149, 0.5], ["F", "8l", 0.2099, -0.0032, 0.6307]], "relaxed_in": "r²SCAN+rVV10", "starting_structure": "a calculated one from the Alexandria database"}, "values": {"net_doping_per_cm3": [1e+18, 1e+19, 1e+20, 1e+21], "seebeck_coefficient_microvolt_per_K": {"300 K": [772, 574, 376, 183], "600 K": [820, 621, 423, 223], "900 K": [838, 640, 441, 241]}, "seebeck_coefficient_with_scattering_by_density_of_states_microvolt_per_K": {"300 K": [756, 557, 360, 172], "600 K": [836, 638, 440, 244], "900 K": [860, 662, 463, 264]}, "seebeck_coefficient_by_axis_microvolt_per_K": {"a": {"300 K": [750, 552, 354, 162], "600 K": [813, 615, 416, 219], "900 K": [845, 646, 448, 250]}, "b": {"300 K": [808, 610, 411, 211], "600 K": [830, 631, 432, 229], "900 K": [834, 635, 436, 233]}, "c": {"300 K": [785, 586, 388, 186], "600 K": [801, 602, 403, 198], "900 K": [811, 612, 414, 210]}}, "conductivity_over_relaxation_time_1e18_per_ohm_m_s": {"300 K": [0.003, 0.03, 0.29, 2.7], "600 K": [0.0022, 0.022, 0.22, 2.1], "900 K": [0.0018, 0.018, 0.18, 1.8]}, "conductivity_over_relaxation_time_by_axis_1e18_per_ohm_m_s": {"a": {"300 K": [0.0053, 0.053, 0.52, 4.5], "600 K": [0.0035, 0.035, 0.35, 3.3], "900 K": [0.0029, 0.029, 0.29, 2.7]}, "b": {"300 K": [0.0031, 0.031, 0.32, 3.3], "600 K": [0.0029, 0.029, 0.28, 2.8], "900 K": [0.0024, 0.024, 0.24, 2.3]}, "c": {"300 K": [0.00048, 0.0048, 0.048, 0.47], "600 K": [0.00035, 0.0035, 0.035, 0.32], "900 K": [0.00026, 0.0026, 0.025, 0.24]}}, "fermi_level_below_the_valence_band_top_eV": {"300 K": [-0.18, -0.12, -0.06, 0.01], "600 K": [-0.41, -0.29, -0.17, -0.04], "900 K": [-0.64, -0.46, -0.28, -0.1]}, "conductivity_mass_in_electron_masses": {"300 K": [9.5, 9.5, 9.6, 10], "600 K": [13, 13, 13, 13], "900 K": [15, 15, 15, 16]}, "seebeck_mass_in_electron_masses": {"300 K": [8.7, 8.7, 8.6, 8.3], "600 K": [6.2, 6.2, 6.2, 5.8], "900 K": [4.8, 4.8, 4.8, 4.5]}, "highest_power_factor_over_relaxation_time_1e10_W_per_m_K2_s": {"300 K": 9.1, "600 K": 11, "900 K": 10}, "doping_at_that_power_factor_per_cm3": {"300 K": 1e+21, "600 K": 1e+21, "900 K": 1e+21}, "seebeck_coefficient_at_that_power_factor_microvolt_per_K": {"300 K": 183, "600 K": 223, "900 K": 241}, "gap_of_these_bands_eV": 3.16}, "ground_state": {"method": "r²SCAN+rVV10", "program": "dft", "energy_above_hull_meV_per_atom": 115, "magnetic_order": "none"}, "notes_on_the_results": {"notes": ["The holes are so heavy that they may hop rather than move in bands, which the calculation assumes.", "The bands are r²SCAN's, corrected by a fit to HSE06's own levels at 42 k-points. Near the edges the fit misses a point that is left out of it by about 5 meV, on average.", "The bands have a gap of 3.16 eV, against a gap of 1.81 eV in r²SCAN with spin–orbit coupling.", "Within 0.3 eV of their top, the valence bands have maxima at a point near k = (0.19, 0.1, 0) (2 valleys, in one spin–orbit branch), at the zone-boundary point k = (0.5, 0.5, 0.5) (2 valleys, in one spin–orbit branch, 0.05 eV lower), at a point near k = (0, 0.26, 0.5) (one valley, in one spin–orbit branch, 0.23 eV lower) and at the zone-boundary point k = (0, 0, 0.5) (one valley, in one spin–orbit branch, 0.24 eV lower). Here k is in the reciprocal axes of the conventional cell. Valleys with a barrier of under 15 meV between them count as one. Where the coupling parts the spins, a valley that is named for a point may lie beside it. Where two bands cross, the interpolation can make the crossing look like a valley.", "The sums count the calculated bands' states within 1.2 eV of the band edges, with BoltzTraP2's limit on the Fermi function's argument (fd._FD_XMAX) set to 60. For the second set, our script finds the mean squared velocity at each energy in bins of 0.005 meV, on up to eight randomly shifted k-meshes.", "BoltzTraP2 interpolated the bands from 314 k-points that symmetry leaves distinct, and misses further points near the edges by about 1 meV. The crystal's lattice planes lie up to 8.8 Å apart, so each k-point near a band edge was put on a line of 16 across the zone, at right angles to those planes. As a check, the sums were repeated with lines of half as many, and with a Fourier series that is smoother from one line to the next, each time with other random shifts. That changes the given tables of Seebeck coefficients and conductivities by 1% or less, with a coefficient's size taken as at least 86 μV/K and at most 500.", "The highest power factor is sought among the dopings of 10¹⁷ to 10²¹ per cm³ that give the coefficient the carriers' own sign, and leave the Fermi level within 0.5 eV of the gap. At 300, 600 and 900 K it is still rising at one of those limits.", "The remaining notes are on the crystal's structure and ground state.", "The crystal's relaxation moved far from the starting structure.", "The crystal's strongest bonds, judged by their lengths, formed layers before its relaxation, and now form a three-dimensional network."]}, "run_times": {"this_property": ["r²SCAN single point, 2 runs (12 atoms): 12 s (48 k-points) and 30 s (256 k-points) on 4 vCPUs (AMD EPYC).", "r²SCAN single point with band energies, 2 runs (12 atoms, 48 k-points): 13 s (bands at 18 k-points) and 24 s (bands at 80 k-points) on 4 vCPUs (AMD EPYC).", "r²SCAN+SOC single point with band energies, 4 runs (12 atoms, 48 k-points): from 10 s (bands at 35 k-points) to 32 s (bands at 55 k-points) on 16 vCPUs, summing to 80 s.", "r²SCAN+SOC single point with band energies, 2 runs (12 atoms, 48 k-points): 49 s (bands at 5 k-points) and 51 s (bands at 4 k-points) on 4 vCPUs (Intel Xeon).", "Gaussian-process model of a hybrid's correction to the bands, 3 runs: 1 to 2 s each on 4 vCPUs (AMD EPYC), summing to 5 s.", "HSE06+SOC single point with band energies, 2 runs (12 atoms, 18 k-points, light settings): 59 s (bands at 19 k-points) and 2.5 min (bands at 15 k-points) on 16 vCPUs.", "r²SCAN+SOC single point with band energies, 2 runs (12 atoms, 48 k-points, bands at 106 k-points): 56 to 66 s each on 16 vCPUs (Intel Xeon).", "BoltzTraP2, band interpolation and Boltzmann transport, 3 runs (12 atoms, 14 bands): from 22 s (314 irreducible k-points) to 28 s (179 irreducible k-points) on 4 vCPUs (AMD EPYC), summing to 77 s.", "BoltzTraP2, band interpolation and search for valleys (12 atoms, 14 bands, 108 irreducible k-points): 3 s on 4 vCPUs (AMD EPYC).", "Together these used 2.1 vCPU-hours."]}}